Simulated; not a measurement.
{"formula": "Ag2Nb4O11", "space_group": "Cc", "property": "elastic stiffness", "method": {"name": "r²SCAN, from the stresses under strains of about 1% with the atoms relaxed, at 0 K", "program": "dft", "known_error": "In our tests of r²SCAN on semiconductors and insulators without moments, the bulk modulus was typically 6% from the measured one (167 crystals), and the shear modulus 4%, mostly too high (57)."}, "notes": ["The constants are the independent ones, in Voigt's notation, with x along a and y in the plane of a and b.", "The first three moduli are a polycrystal's, as Hill's means of Reuss's and Voigt's bounds, and they give the sound speeds and the Debye temperature. The hydrostatic bulk modulus is a single crystal's, in the limit of zero pressure. The minimum conductivity is Cahill's estimate of what vibrations alone would carry in the same solid fully disordered, at high temperature, and isn't the crystal's.", "An elastically stable crystal can still have unstable vibrations.", "The remaining notes are on the crystal's structure and ground state.", "r²SCAN puts Cu's and Ag's filled d levels too high, so such a compound's gap is typically 0.8 to 1.5 eV too narrow, and can close."], "caution": "Some of these results are doubtful; see the notes after them.", "values": {"bulk_modulus_GPa": 146, "shear_modulus_GPa": 38.4, "young_modulus_GPa": 106, "poisson_ratio": 0.38, "elastically_stable": true, "elastic_constants_GPa": {"C11": 172, "C12": 141, "C13": 94.7, "C22": 308, "C23": 93.8, "C33": 240, "C44": 41.6, "C55": 36.9, "C66": 16.2, "C15": -10.4, "C25": -10.4, "C35": -18.0, "C46": 6.6}, "density_g_per_cm3": 6.09, "hydrostatic_bulk_modulus_GPa": 139, "bulk_modulus_bounds_GPa": [139, 153], "shear_modulus_bounds_GPa": [31.7, 45.0], "universal_anisotropy_index": 2.2, "bulk_over_shear_modulus": 3.8, "young_moduli_along_x_y_z_GPa": [95.5, 192, 182], "linear_compressibilities_along_x_y_z_per_TPa": [3.95, 0.77, 2.5], "longitudinal_sound_speed_km_per_s": 5.69, "transverse_sound_speed_km_per_s": 2.51, "mean_sound_speed_km_per_s": 2.83, "debye_temperature_K": 366, "minimum_lattice_thermal_conductivity_W_per_m_K": 1.1}, "structure": {"cell": {"a": 11.048, "b": 6.106, "c": 12.822, "beta": 105.65}, "sites": [["Ag", "4a", 0, 0.2367, 0], ["Ag", "4a", 0.1588, 0.261, 0.4807], ["Nb", "4a", 0.0746, 0.3765, 0.7466], ["Nb", "4a", 0.2464, 0.0732, 0.2343], ["Nb", "4a", 0.3349, 0.2384, 0.9938], ["Nb", "4a", 0.3915, 0.4244, 0.7357], ["O", "4a", -0.0094, 0.3656, 0.5728], ["O", "4a", 0.0692, 0.019, 0.7362], ["O", "4a", 0.1474, 0.3645, 0.8943], ["O", "4a", 0.1831, 0.3617, 0.231], ["O", "4a", 0.2315, 0.087, 0.0744], ["O", "4a", 0.2259, 0.2558, 0.7044], ["O", "4a", 0.3022, 0.0071, 0.3871], ["O", "4a", 0.3385, 0.4896, 0.5774], ["O", "4a", 0.4087, 0.2452, 0.2587], ["O", "4a", 0.3999, 0.4142, 0.8885], ["O", "4a", 0.4534, 0.1353, 0.7358]], "relaxed_in": "r²SCAN", "starting_structure": "a measured one from the Crystallography Open Database"}, "ground_state": {"method": "r²SCAN", "program": "dft", "energy_above_hull_meV_per_atom": 4, "magnetic_order": "none"}, "notes_on_the_results": {"notes": ["The crystal is so anisotropic that its polycrystal's shear modulus, and what follows from that, is only a rough guide."]}, "run_times": {"this_property": ["r²SCAN relaxation in a fixed cell for the elastic constants, 9 runs (34 atoms, 50 k-points): from 38 s (4 steps) to 2.1 min (10 steps) on 16 vCPUs (AMD EPYC), summing to 13 min."]}}